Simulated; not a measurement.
{"formula": "NaTeF5", "space_group": "Pnma", "property": "orbital make-up of the electronic states", "method": {"name": "r²SCAN, with Löwdin's projections of the states", "program": "our DFT code", "known_error": "In our tests on 61 crystals, our DFT code and VASP agreed within 0.05 eV on a centre and 1 point on a share nine times in ten, but another choice of orbitals often changes a share by 10 to 60% of itself, and typically moves a centre by 0.1 eV, or by 0.3 for an early metal's d and 0.7 for a metal's p."}, "notes": ["Our DFT code projects the states on free atoms' orbitals, made orthogonal by Löwdin's method, and our own script averages over energy, so counts and shares are approximate.", "A shell's centre is the mean energy of the middle 80% of its filled states, over all its element's atoms, and its marks are the means around their 10% and 90% points. Its count includes its share of the bonds, so a formally empty shell has one too.", "What a shell has below the lowest energy that is counted, as in the 2s bands of N, O and F, is left out, so its count can be short.", "Energies are from the valence-band top, and states are counted down to −12 eV, or −17 for Te 5s. A shell may have gaps between its marks, so its centre is a mean and needn't be a level. Weight in a distant band can pull a mark far out, and the centre too.", "The shares of the highest filled and the lowest empty state are means over any states that are degenerate with them. Those within 0.3 eV can differ, since a flatter band nearby can outweigh that state.", "The rest of the states lies in shells that aren't named, such as most elements' outer s, or in no orbital, as between the atoms. Most metals' empty p shells aren't projected on, so their neighbours' counts and shares take in part of that weight.", "These states are calculated without spin–orbit coupling, which would split Te 5p.", "The remaining notes are on the crystal's structure and ground state.", "The gap of a halide in r²SCAN is typically 25 to 35% too narrow, by our tests.", "With spin–orbit coupling a gap in r²SCAN is usually too narrow, so it needn't be nearer the real one than the gap without."], "structure": {"cell": {"a": 10.177, "b": 5.88, "c": 7.123}, "sites": [["Na", "4c", 0.0022, 0.25, 0.1802], ["Te", "4c", 0.2355, 0.25, 0.6502], ["F", "4c", 0.1928, 0.25, 0.39], ["F", "8d", 0.0991, 0.0167, 0.645], ["F", "8d", 0.1351, 0.5236, 0.0486]], "relaxed_in": "r²SCAN", "starting_structure": "a measured one from the Crystallography Open Database"}, "values": {"filled_shells": {"Te 5s": {"electrons_per_atom": 1.5, "centre_eV": -7.35, "lower_mark_eV": -9.9, "upper_mark_eV": -0.1}, "Te 5p": {"electrons_per_atom": 1.5, "centre_eV": -4.34, "lower_mark_eV": -5.4, "upper_mark_eV": -0.2}, "F 2p": {"electrons_per_atom": 5.6, "centre_eV": -2.88, "lower_mark_eV": -5.2, "upper_mark_eV": -1.6}}, "shares_within_0.3_eV_of_the_valence_band_top_percent": {"F 2p": 62, "Te 5s": 22, "Te 5p": 14, "the rest": 2}, "shares_within_0.3_eV_of_the_conduction_band_bottom_percent": {"Te 5p": 56, "F 2p": 19, "Te 5s": 3, "the rest": 22}, "shares_of_the_highest_filled_state_percent": {"F 2p": 61, "Te 5s": 23, "Te 5p": 14, "the rest": 1}, "shares_of_the_lowest_empty_state_percent": {"Te 5p": 54, "F 2p": 15, "the rest": 32}}, "ground_state": {"method": "r²SCAN", "program": "our DFT code", "energy_above_hull_meV_per_atom": 0, "magnetic_order": "none"}, "run_times": {"this_property": ["Our DFT code, r²SCAN single point with density of states (28 atoms, 60 k-points, 480-point k-mesh for the density of states): 51 s on 16 vCPUs (AMD EPYC)."]}}